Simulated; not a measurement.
{"formula": "Hf4AlSi4", "space_group": "C2/m", "property": "surface energy and work function", "of": {"face": "(0 1 0)", "termination": "Hf4AlSi4, with Hf4AlSi4 at 1.89 Å beneath it as cut"}, "method": {"name": "r²SCAN on a slab", "program": "dft", "known_error": "In our r²SCAN tests, work functions were 0.2 eV too low on average and up to 0.7 (37 faces of 16 crystals), and five elements' mean surface energies within 21% of measurement; compounds' are untested."}, "notes": ["The surface stress is rough: in our test on one face of a metal, it went from 0.8 to 1.9 N/m with the mesh and the thickness.", "The cut breaks 25.1 Hf–Si (2.71 to 2.89 Å), 10.0 Hf–Hf (3.34 to 3.41 Å), 5.0 Al–Si (2.49 Å) and 5.0 Hf–Al (2.96 Å) bonds per nm², for the two new faces together.", "The slab is bare and stoichiometric. A learned potential (PET-OMat) chose its cut and starting positions, from which r²SCAN relaxed it. A reconstruction may have been missed, and no other thickness was tried.", "The values leave out spin–orbit coupling."], "structure": {"cell": {"a": 9.677, "b": 3.775, "c": 8.878, "beta": 111.68}, "sites": [["Hf", "4i", 0.1067, 0, 0.387], ["Hf", "4i", 0.2524, 0, 0.8422], ["Al", "2a", 0, 0, 0], ["Si", "4i", 0.3819, 0, 0.3891], ["Si", "4i", 0.4566, 0, 0.1606]], "relaxed_in": "r²SCAN", "starting_structure": "a guess, made by putting other elements into another crystal's structure, and relaxing or resizing it with learned potentials", "slab": {"atoms": 54, "thickness_A": 11.3, "surface_cell": {"a": 8.88, "b": 9.68, "gamma": 111.7}}}, "values": {"surface_energy_J_per_m2": 2.12, "work_function_eV": 4.33, "tensile_surface_stress_averaged_over_directions_N_per_m": 2.5, "outer_atoms_move_out_from_slab_middle_A": {"Hf": -0.12, "Al": 0.27, "Si": 0.12}}, "ground_state": {"method": "r²SCAN", "program": "dft", "energy_above_hull_meV_per_atom": 5, "magnetic_order": "none"}, "run_times": {"this_property": ["The learned potential PET-OMat, first guess at the structure, which DFT may not use (9 atoms): 9 s on 4 vCPUs (AMD EPYC).", "The learned potential PET-OMat, screening and relaxations of candidate slabs, 3 runs (at most 112 atoms): from 30 s (1 face) to 4.3 min (15 faces) on 16 vCPUs (AMD EPYC), summing to 5.3 min.", "r²SCAN relaxation in a fixed cell, 5 runs (cell with vacuum): from 66 s (36 atoms, 35 k-points, 5 steps) to 97 s (72 atoms, 16 k-points, 4 steps) on 16 vCPUs, summing to 6.8 min.", "r²SCAN single point, 10 runs: from 45 s (9 atoms, 1,470 k-points) to 2.5 min (54 atoms, 42 k-points, cell with vacuum) on 16 vCPUs, summing to 15 min.", "Together these used 7.2 vCPU-hours.", "These runs were for 5 cuts of its faces together."]}}